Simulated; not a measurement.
{"formula": "TlInS2", "space_group": "I4/mcm", "property": "spin–orbit splittings at the band edges", "method": {"name": "r²SCAN with spin–orbit coupling", "program": "dft", "known_error": "In our tests on 11 semiconductors with no atom heavier than tellurium, r²SCAN's split-off energies were typically 5% under the measured ones (in Carrier and Wei, arXiv:cond-mat/0403409), while its gaps are usually too narrow, and its spin splittings have had only one test against measurement (Sakano et al., arXiv:1205.3005)."}, "notes": ["The bands, and so the gap, were made self-consistent with spin–orbit coupling, with no atom moved.", "The crystal has an inversion, which with time reversal keeps every level twofold, so no band's spins are split.", "Coordinates of k are in the reciprocal axes of the conventional cell.", "The remaining notes are on the crystal's structure and ground state.", "Without spin–orbit coupling, a narrow gap in r²SCAN+rVV10 of a compound of Sb, Te, Hg or Tl can be too wide as well as too narrow.", "With spin–orbit coupling a gap in r²SCAN+rVV10 is usually too narrow, so it needn't be nearer the real one than the gap without."], "values": {"r²SCAN_gap_without_the_coupling_eV": 1.18, "r²SCAN_gap_with_the_coupling_eV": 0.94, "valence_top_at": "zone-boundary point k = (1, 0, 0)", "conduction_bottom_at": "zone-boundary point k = (1, 0, 0)", "valence_spin_splitting_meV": 0, "valence_spin_splitting_coefficient_α_eV_Å": 0, "conduction_spin_splitting_meV": 0, "conduction_spin_splitting_coefficient_α_eV_Å": 0}, "measured": ["Measured on TlInS2 (C2/c): band gap 2.2 eV (indirect).", "Measured on TlInS2 (layered, C2/c): band gap 2.28 eV (fundamental absorption edge)."], "structure": {"cell": {"a": 7.794, "c": 6.663}, "sites": [["Tl", "4a", 0, 0, 0.25], ["In", "4b", 0, 0.5, 0.25], ["S", "8h", 0.1685, 0.6685, 0]], "relaxed_in": "r²SCAN+rVV10", "starting_structure": "a calculated one from the Materials Project"}, "ground_state": {"method": "r²SCAN+rVV10", "program": "dft", "energy_above_hull_meV_per_atom": 30, "magnetic_order": "none"}, "notes_on_the_results": {"notes": ["Without the coupling, neither edge is a threefold level that lies clear of the other bands, so no split-off energy is given.", "The remaining notes are on the crystal's structure and ground state.", "The crystal lies 30 meV per atom above another structure of this formula, a measured one (COD 7222901) in space group P6_3/mmc."]}, "run_times": {"this_property": ["r²SCAN single point, 2 runs (8 atoms): 3 s (45 k-points) and 5 s (192 k-points) on 4 vCPUs (AMD EPYC).", "r²SCAN single point with band energies, 2 runs (8 atoms, 45 k-points): 3 s (bands at 3 k-points) and 5 s (bands at 36 k-points) on 4 vCPUs (AMD EPYC).", "r²SCAN+SOC single point with band energies (8 atoms, 45 k-points, with a search for the band edges over many further k-points): 10 s on 16 vCPUs (AMD EPYC).", "Together these used 3.7 vCPU-minutes."]}}